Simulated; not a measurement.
{"series": "Ions by the loss of SiCl3 from MMe2(SiCl3), in the gas", "what_changes": "the central atom, M", "about": "These values are gathered from the members' own records, and the series may have further members that aren't given here. A pair of members is compared in the methods that have both. The methods disagree on it if two put it in opposite orders, each by more than any stated margin, and it's otherwise too close to tell if one is within that margin. Signs are counted likewise. A percentage is null where the mean size is within the margin. Agreement between methods doesn't show that they're right.", "quantities": [{"quantity": "the threshold at 0 K of dissociative attachment, with the electron on what is lost, in eV", "methods_and_checks": ["A threshold is the least energy that an electron has to bring for the parts at rest, with no barrier or resonance calculated, and a negative one means that the step gives out energy. Single points in PySCF, in a triple-zeta basis with diffuse functions (quadruple zeta for CCSD(T)), on ωB97X-D3(BJ) structures, with a shared spin–orbit shift and, unless the value is vertical, zero-point energy. A member may never have been made. Each ion has the lowest form that any start reached. Other isomers weren't searched for, and may lie lower. Thresholds of attachment aren't checked against measurements."], "members": [{"member": "e⁻ + BMe2(SiCl3) → BMe2 + SiCl3⁻", "ωB97M-V": 0.88, "PBE0-D3(BJ)": 0.9, "r²SCAN-D4": 0.82, "B2GP-PLYP-D3(BJ)": 0.94, "CCSD(T)": 0.96}, {"member": "e⁻ + AlMe2(SiCl3) → AlMe2 + SiCl3⁻", "ωB97M-V": 0.25, "PBE0-D3(BJ)": 0.28, "r²SCAN-D4": 0.24, "B2GP-PLYP-D3(BJ)": 0.33, "CCSD(T)": 0.33}, {"member": "e⁻ + GaMe2(SiCl3) → GaMe2 + SiCl3⁻", "ωB97M-V": 0.12, "PBE0-D3(BJ)": 0.24, "r²SCAN-D4": 0.22, "B2GP-PLYP-D3(BJ)": 0.3, "CCSD(T)": 0.26}, {"member": "e⁻ + InMe2(SiCl3) → InMe2 + SiCl3⁻", "ωB97M-V": -0.16, "PBE0-D3(BJ)": -0.06, "r²SCAN-D4": -0.13, "B2GP-PLYP-D3(BJ)": -0.01, "CCSD(T)": -0.07}], "agreement": {"margin": 0.05, "all methods": {"on_each_member's_sign": {"agree": 3, "disagree": 0, "too_close_to_tell": 1}, "on_each_pair's_order": {"agree": 5, "disagree": 0, "too_close_to_tell": 1}}, "PBE0-D3(BJ) against ωB97M-V": {"on_each_member's_sign": {"agree": 4, "disagree": 0}, "on_each_pair's_order": {"agree": 5, "disagree": 0, "too_close_to_tell": 1}, "mean_difference": 0.0675, "mean_absolute_difference_as_percent_of_the_mean_size": 19.1, "mean_absolute_difference_in_changes_between_members_as_percent_of_their_mean_size": 11.4}, "r²SCAN-D4 against ωB97M-V": {"on_each_member's_sign": {"agree": 4, "disagree": 0}, "on_each_pair's_order": {"agree": 5, "disagree": 0, "too_close_to_tell": 1}, "mean_difference": 0.015, "mean_absolute_difference_as_percent_of_the_mean_size": 14.2, "mean_absolute_difference_in_changes_between_members_as_percent_of_their_mean_size": 16.0}, "B2GP-PLYP-D3(BJ) against ωB97M-V": {"on_each_member's_sign": {"agree": 3, "disagree": 0, "too_close_to_tell": 1}, "on_each_pair's_order": {"agree": 5, "disagree": 0, "too_close_to_tell": 1}, "mean_difference": 0.117, "mean_absolute_difference_as_percent_of_the_mean_size": 33.3, "mean_absolute_difference_in_changes_between_members_as_percent_of_their_mean_size": 13.2}, "CCSD(T) against ωB97M-V": {"on_each_member's_sign": {"agree": 4, "disagree": 0}, "on_each_pair's_order": {"agree": 6, "disagree": 0}, "mean_difference": 0.0975, "mean_absolute_difference_as_percent_of_the_mean_size": 27.7, "mean_absolute_difference_in_changes_between_members_as_percent_of_their_mean_size": 5.8}}}, {"quantity": "the threshold at 0 K of dissociative ionisation, in eV", "methods_and_checks": ["A threshold is the least energy that an electron has to bring for the parts at rest, with no barrier or resonance calculated, and a negative one means that the step gives out energy. Single points in PySCF, in a triple-zeta basis with diffuse functions (quadruple zeta for CCSD(T)), on ωB97X-D3(BJ) structures, with a shared spin–orbit shift and, unless the value is vertical, zero-point energy. A member may never have been made. Each ion has the lowest form that any start reached. Other isomers weren't searched for, and may lie lower. The check that follows covers only the members that are marked as within it. On 16 measured thresholds of dissociative ionisation (of halomethanes, three hydrides and three carbonyls), ωB97M-V is off by a mean of 0.25 eV (2.1%), which passes the limit of 3% that was set beforehand, as do its trends."], "members": [{"member": "e⁻ + BMe2(SiCl3) → BMe2⁺ + SiCl3 + 2 e⁻", "ωB97M-V": 9.78, "PBE0-D3(BJ)": 9.77, "r²SCAN-D4": 9.62, "B2GP-PLYP-D3(BJ)": 9.78, "CCSD(T)": 9.94}, {"member": "e⁻ + AlMe2(SiCl3) → AlMe2⁺ + SiCl3 + 2 e⁻", "ωB97M-V": 9.27, "PBE0-D3(BJ)": 9.27, "r²SCAN-D4": 9.19, "B2GP-PLYP-D3(BJ)": 9.28, "CCSD(T)": 9.41}, {"member": "e⁻ + GaMe2(SiCl3) → GaMe2⁺ + SiCl3 + 2 e⁻", "ωB97M-V": 9.03, "PBE0-D3(BJ)": 8.95, "r²SCAN-D4": 8.91, "B2GP-PLYP-D3(BJ)": 9.02, "CCSD(T)": 9.13}, {"member": "e⁻ + InMe2(SiCl3) → InMe2⁺ + SiCl3 + 2 e⁻", "ωB97M-V": 8.69, "PBE0-D3(BJ)": 8.54, "r²SCAN-D4": 8.46, "B2GP-PLYP-D3(BJ)": 8.63, "CCSD(T)": 8.7}], "agreement": {"margin": 0.05, "all methods": {"on_each_member's_sign": {"agree": 4, "disagree": 0}, "on_each_pair's_order": {"agree": 6, "disagree": 0}}, "PBE0-D3(BJ) against ωB97M-V": {"on_each_member's_sign": {"agree": 4, "disagree": 0}, "on_each_pair's_order": {"agree": 6, "disagree": 0}, "mean_difference": -0.06, "mean_absolute_difference_as_percent_of_the_mean_size": 0.7, "mean_absolute_difference_in_changes_between_members_as_percent_of_their_mean_size": 14.8}, "r²SCAN-D4 against ωB97M-V": {"on_each_member's_sign": {"agree": 4, "disagree": 0}, "on_each_pair's_order": {"agree": 6, "disagree": 0}, "mean_difference": -0.147, "mean_absolute_difference_as_percent_of_the_mean_size": 1.6, "mean_absolute_difference_in_changes_between_members_as_percent_of_their_mean_size": 14.0}, "B2GP-PLYP-D3(BJ) against ωB97M-V": {"on_each_member's_sign": {"agree": 4, "disagree": 0}, "on_each_pair's_order": {"agree": 6, "disagree": 0}, "mean_difference": -0.015, "mean_absolute_difference_as_percent_of_the_mean_size": 0.2, "mean_absolute_difference_in_changes_between_members_as_percent_of_their_mean_size": 6.3}, "CCSD(T) against ωB97M-V": {"on_each_member's_sign": {"agree": 4, "disagree": 0}, "on_each_pair's_order": {"agree": 6, "disagree": 0}, "mean_difference": 0.103, "mean_absolute_difference_as_percent_of_the_mean_size": 1.1, "mean_absolute_difference_in_changes_between_members_as_percent_of_their_mean_size": 14.0}}}, {"quantity": "the threshold at 0 K of dissociative attachment, with the electron on what remains, in eV", "methods_and_checks": ["A threshold is the least energy that an electron has to bring for the parts at rest, with no barrier or resonance calculated, and a negative one means that the step gives out energy. Single points in PySCF, in a triple-zeta basis with diffuse functions (quadruple zeta for CCSD(T)), on ωB97X-D3(BJ) structures, with a shared spin–orbit shift and, unless the value is vertical, zero-point energy. A member may never have been made. Each ion has the lowest form that any start reached. Other isomers weren't searched for, and may lie lower. Thresholds of attachment aren't checked against measurements."], "members": [{"member": "e⁻ + BMe2(SiCl3) → BMe2⁻ + SiCl3", "ωB97M-V": 3.85, "PBE0-D3(BJ)": 3.81, "r²SCAN-D4": 3.66, "B2GP-PLYP-D3(BJ)": 3.82, "CCSD(T)": 3.71}, {"member": "e⁻ + AlMe2(SiCl3) → AlMe2⁻ + SiCl3", "ωB97M-V": 2.35, "PBE0-D3(BJ)": 2.3, "r²SCAN-D4": 2.21, "B2GP-PLYP-D3(BJ)": 2.37, "CCSD(T)": 2.26}, {"member": "e⁻ + GaMe2(SiCl3) → GaMe2⁻ + SiCl3", "ωB97M-V": 2.16, "PBE0-D3(BJ)": 2.15, "r²SCAN-D4": 2.02, "B2GP-PLYP-D3(BJ)": 2.21, "CCSD(T)": 2.13}, {"member": "e⁻ + InMe2(SiCl3) → InMe2⁻ + SiCl3", "ωB97M-V": 1.64, "PBE0-D3(BJ)": 1.58, "r²SCAN-D4": 1.39, "B2GP-PLYP-D3(BJ)": 1.61, "CCSD(T)": 1.53}], "agreement": {"margin": 0.05, "all methods": {"on_each_member's_sign": {"agree": 4, "disagree": 0}, "on_each_pair's_order": {"agree": 6, "disagree": 0}}, "PBE0-D3(BJ) against ωB97M-V": {"on_each_member's_sign": {"agree": 4, "disagree": 0}, "on_each_pair's_order": {"agree": 6, "disagree": 0}, "mean_difference": -0.04, "mean_absolute_difference_as_percent_of_the_mean_size": 1.6, "mean_absolute_difference_in_changes_between_members_as_percent_of_their_mean_size": 2.3}, "r²SCAN-D4 against ωB97M-V": {"on_each_member's_sign": {"agree": 4, "disagree": 0}, "on_each_pair's_order": {"agree": 6, "disagree": 0}, "mean_difference": -0.18, "mean_absolute_difference_as_percent_of_the_mean_size": 7.2, "mean_absolute_difference_in_changes_between_members_as_percent_of_their_mean_size": 5.6}, "B2GP-PLYP-D3(BJ) against ωB97M-V": {"on_each_member's_sign": {"agree": 4, "disagree": 0}, "on_each_pair's_order": {"agree": 6, "disagree": 0}, "mean_difference": 0.0025, "mean_absolute_difference_as_percent_of_the_mean_size": 1.3, "mean_absolute_difference_in_changes_between_members_as_percent_of_their_mean_size": 4.3}, "CCSD(T) against ωB97M-V": {"on_each_member's_sign": {"agree": 4, "disagree": 0}, "on_each_pair's_order": {"agree": 6, "disagree": 0}, "mean_difference": -0.0925, "mean_absolute_difference_as_percent_of_the_mean_size": 3.7, "mean_absolute_difference_in_changes_between_members_as_percent_of_their_mean_size": 5.1}}}]}